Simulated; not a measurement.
{"formula": "AlN", "space_group": "P6_3mc", "property": "a dopant's or impurity's charge states, levels and formation energy", "of": {"defect": "Y on Al's site"}, "series": ["Guests on Al's site in AlN (P6_3mc)", "Y on Al's site in different crystals"], "results": {"r²SCAN": {"method": {"name": "r²SCAN supercell at one k-point, searched from several starting structures in PBEsol, corrected for its size, and set against HSE06's band edges, with the energies of the states that are stable or nearly so from a larger supercell of 156 atoms", "program": "VASP 6.6.1 for the supercells and the alignment of the band edges, and our DFT code for the host's permittivities, gap in HSE06 and competing phases, with our own scripts for the search, the relaxations and the size correction", "known_error": "As it's run here, against 16 measured levels of s and p elements on a site (12 in Si or Ge), this method was 0.09 eV off on average, or 7% of the gap (34% at worst), where guessing mid-gap is 31% off. That passed our mark. It gave no value for 2 more. The tests of the method as it's run here weren't blind: the calculation, and our rules for which values count, were refined after results on those cases had been seen, though nothing was fitted to them. Localised holes have come out as much as 0.8 eV too deep, which for Zn in Ga₂O₃ was 108% of the measured depth. Formation energies were checked only for 8 interstitial 3d metals in Si, and were 0.43 eV (16%) from measured ones on average, and mostly too low.", "formation_energies": "They are VASP's, all lowered by 0.03 eV, which is our DFT code's difference from it on single points at a charge of 0, each with its own elements. That is because VASP's PAW files here are lighter."}, "values": {"host_band_gap_in_HSE06_eV": 5.6, "stable_charges": [1, 0], "transition_levels": [{"charges": "+1/0", "rests_on": "the carrier's orbital in the distorted cell without it, which avoids self-interaction", "above_valence_band_eV": 0.48, "below_conduction_band_eV": 5.12, "kind": "hole localised at the defect"}], "formation_energy_with_fermi_level_at_valence_band_top_eV": {"+1": 1.67, "0": 2.14, "-1": 8.05}, "formation_energy_with_fermi_level_in_mid_gap_eV": 2.14, "growth_for_these_energies": {"favours_the_defect": "most", "chemical_potentials_from_elements_at_0_K_eV": {"Y": -1.03, "Al": -0.37}, "in_equilibrium_with": ["solid YN from the Materials Project"]}, "unpaired_electrons": {"+1": 1, "0": 0}, "capture_of_a_carrier": {"charge_before": 1, "captures": "electron", "zero_phonon_line_eV": 5.12, "relaxation_energy_eV": 0.66, "mean_phonon_energy_meV": 73, "huang_rhys_factor": 9.1, "classical_barrier_to_nonradiative_capture_eV": 7.56, "emission_peak_if_radiative_eV": 4.46, "emission_width_at_300_K_eV": 0.55}}, "bader_charges": {"method": "Bader's partition of r²SCAN's density in our DFT code, on VASP's structures and spins, in units of e. They are usually much smaller than formal charges.", "by_the_cell's_charge": {"0": {"guest": 1.97, "atom_that_it_replaces": 2.5, "nearest_neighbours": [{"element": "N", "count": 4, "mean_charge": -2.37, "in_the_perfect_crystal": -2.5}]}}}, "second_code": {"method": "Our DFT code repeated the stable states in r²SCAN as single points on VASP's structures and spins, with its own PAW files and its own energies of the elements. It then searched each for a lower electronic state, with the spin free and the atoms held. The structures, the band edges, any change in a larger supercell and any hydrogen-like estimate are taken from the first calculation, so those aren't checked. For a localised carrier only the closed shell at its structure was repeated, since its energy is taken from that.", "levels_above_valence_band": {"(+1/0)": {"VASP_eV": 0.48, "dft_eV": 0.46, "difference_as_percent_of_the_gap": -0.2}}, "formation_energy_from_the_elements_in_mid_gap": {"VASP_eV": 1.5, "dft_eV": 1.48, "difference_as_percent": -1.9}, "search_by_charge": {"0": "It found no state more than 0.05 eV lower."}}}, "HSE06": {"method": {"name": "HSE06 supercell at one k-point, with the atoms relaxed from where r²SCAN left them after a search in PBEsol, and corrected for its size, with r²SCAN's changes of energy in a larger supercell of 156 atoms", "program": "Our DFT code, after the semilocal runs in VASP 6.6.1, with our own scripts for the search, the relaxations and the size correction", "known_error": "As it's run here, against 18 measured levels of s and p elements on a site (13 in Si or Ge), this method was 0.08 eV off on average, or 9% of the gap (36% at worst), and mostly too high, where guessing mid-gap is 32% off. That passed our mark. The tests of the method as it's run here weren't blind: the calculation, and our rules for which values count, were refined after results on those cases had been seen, though nothing was fitted to them. It usually binds a localised hole less deeply than the study in r²SCAN does."}, "values": {"stable_charges": null, "transition_levels": null}}, "DD-RSH-CAM": {"method": {"name": "DD-RSH-CAM supercell at one k-point, with the atoms relaxed from where r²SCAN left them after a search in PBEsol, and corrected for its size, with r²SCAN's changes of energy in a larger supercell of 156 atoms", "program": "Our DFT code, after the semilocal runs in VASP 6.6.1, with our own scripts for the search, the relaxations and the size correction", "known_error": "As it's run here, against 16 measured levels of s and p elements on a site (13 in Si or Ge), this method was 0.10 eV off on average, or 10% of the gap (42% at worst), and mostly too high, where guessing mid-gap is 31% off. That passed our mark. It gave no value for 2 more. The tests of the method as it's run here weren't blind: the calculation, and our rules for which values count, were refined after results on those cases had been seen, though nothing was fitted to them. Localised holes have come out over 1 eV too deep, which for Li in MgO is over 150% of the measured depth."}, "values": {"host_band_gap_eV": 6.4, "stable_charges": [1, 0], "transition_levels": [{"charges": "+1/0", "above_valence_band_eV": 0.76, "below_conduction_band_eV": 5.64}], "capture_of_a_carrier": {"charge_before": 1, "captures": "electron", "zero_phonon_line_eV": 5.64, "relaxation_energy_eV": 0.84, "mean_phonon_energy_meV": 74, "huang_rhys_factor": 11.4, "classical_barrier_to_nonradiative_capture_eV": 6.83, "emission_peak_if_radiative_eV": 4.8, "emission_width_at_300_K_eV": 0.62}}}}, "agreement": "The functionals r²SCAN and DD-RSH-CAM agree that this defect can turn positive (a donor level), and that it is stable at a charge of +1 and 0. A level counts here however deep it is, and needn't dope the crystal. The defect has no settled list of charges in HSE06. The one level that can be compared is (+1/0): r²SCAN and DD-RSH-CAM put it 9% and 12% of the way up their gaps, and differ by 3% of the gap. Levels that aren't settled in HSE06 are left out of this comparison, and may differ more. These results aren't independent: the hybrids start from r²SCAN's structures and spins, or from each other's, and try no other charge, and r²SCAN takes HSE06's band edges.", "formation_energy_from_the_elements_in_mid_gap": {"about": "The guest comes from its element at 0 K, and any atom that it replaces returns to its own, so no compound limits their chemical potentials. The Fermi level is in the middle of HSE06's gap, and each method has its own lowest charge there. The elements have r²SCAN's structures and magnetic orders in each method, but for weak moments and moves worth under 0.05 eV, and any change that r²SCAN found in a larger supercell is added in each. Unless it's noted otherwise, the r²SCAN and rev-vdW-DF2 values are VASP's, shifted by our DFT code's difference from it on single points in r²SCAN. The HSE06 value comes from the same code and supercells as its levels, with no dispersion forces. The rev-vdW-DF2 value comes from single points in VASP on r²SCAN's structures and spins, at each charge within 0.5 eV of the lowest in r²SCAN. HSE06's and rev-vdW-DF2's formation energies haven't been checked against measurements.", "r²SCAN": {"program": "VASP, shifted towards our DFT code", "charge": 0, "energy_eV": 1.48}, "HSE06": {"no_value": "It isn't settled in this method."}, "rev-vdW-DF2": {"program": "VASP, shifted towards our DFT code", "charge": 0, "energy_eV": 1.53}, "agreement": {"on_the_sign": "they agree", "spread_eV": 0.05, "spread_as_percent_of_the_mean_size": 3}}, "explaining_quantities": {"about": "These are for the first supercell, and the charges that came out stable, except those whose energy is only an estimate. Each functional relaxes from the last one's structure, and stops once it's predicted to gain under 8 meV more (16 in r²SCAN, after its first step), so distances may be a few hundredths of an Å off its own minimum, or still the last one's. One k-point can split bonds that should be equal, by as much as 6% for a soft centre in a narrow gap, and so a splitting of that size doesn't show a real distortion. A guest's move off its site may be false too. Orbitals are Kohn–Sham ones at the supercell's one k-point, which misses the band edges, and count from that functional's own valence-band top with no correction for the cell's charge, so they aren't transition levels. The nearest atoms needn't all be bonded.", "host_band_edges_on_r²SCAN's_structure_with_the_mean_potentials_aligned": {"r²SCAN": {"valence_band_top_eV": 0.0, "conduction_band_bottom_eV": 4.91}, "HSE06": {"valence_band_top_eV": -0.65, "conduction_band_bottom_eV": 4.95}}, "host_static_permittivity_in_r²SCAN_principal_values": [7.8, 7.8, 9.2], "r²SCAN": {"moments_and_shares": "within VASP's atomic spheres", "nearest_atoms_of_the_replaced_atom_Å": {"N": [1.89, 1.89, 1.89, 1.9]}, "by_charge": {"+1": {"nearest_atoms_Å": {"N": [2.14, 2.15, 2.19, 2.21]}, "guest_off_its_site_Å": 0.17, "largest_move_of_a_host_atom_Å": 0.44, "percent_of_the_trapped_carrier_on_the_guest": 24}, "0": {"nearest_atoms_Å": {"N": [2.16, 2.16, 2.17, 2.21]}, "guest_off_its_site_Å": 0.06, "largest_move_of_a_host_atom_Å": 0.3, "the_cell's_moment_μB": 0, "highest_filled_orbital": {"eV": -0.09, "percent_on_the_guest": 19}, "lowest_empty_orbital": {"eV": 5.58, "percent_on_the_guest": 67}}}}, "HSE06": {"moments_and_shares": "Hirshfeld's and Voronoi's, in our DFT code", "nearest_atoms_of_the_replaced_atom_Å": {"N": [1.89, 1.89, 1.89, 1.9]}, "by_charge": {"0": {"is_settled": false, "nearest_atoms_Å": {"N": [2.15, 2.15, 2.15, 2.2]}, "guest_off_its_site_Å": 0.06, "largest_move_of_a_host_atom_Å": 0.29, "the_cell's_moment_μB": 0, "highest_filled_orbital": {"eV": -0.13, "percent_on_the_guest": 3}, "lowest_empty_orbital": {"eV": 6.36, "percent_on_the_guest": 19}}}}, "DD-RSH-CAM": {"moments_and_shares": "Hirshfeld's and Voronoi's, in our DFT code", "nearest_atoms_of_the_replaced_atom_Å": {"N": [1.89, 1.89, 1.89, 1.9]}, "by_charge": {"+1": {"nearest_atoms_Å": {"N": [2.13, 2.14, 2.2, 2.21]}, "guest_off_its_site_Å": 0.15, "largest_move_of_a_host_atom_Å": 0.46, "the_cell's_moment_μB": 1, "moment_on_the_guest_μB": 0.09, "highest_filled_orbital": {"eV": -0.2, "percent_on_the_guest": 1}, "lowest_empty_orbital": {"eV": 2.41, "percent_on_the_guest": 10}}, "0": {"nearest_atoms_Å": {"N": [2.15, 2.15, 2.15, 2.2]}, "guest_off_its_site_Å": 0.06, "largest_move_of_a_host_atom_Å": 0.29, "the_cell's_moment_μB": 0, "highest_filled_orbital": {"eV": -0.16, "percent_on_the_guest": 2}, "lowest_empty_orbital": {"eV": 7.28, "percent_on_the_guest": 3}}}}}, "structure": {"host": {"relaxed_in": "r²SCAN", "relaxed_by": "our DFT code", "cell": {"a": 3.107, "c": 4.979}, "sites": [["Al", "2b", "1/3", "2/3", 0], ["N", "2b", "1/3", "2/3", 0.3816]], "starting_structure": "a measured one from the Crystallography Open Database"}, "defect_in_r²SCAN": {"supercell_vectors_Å": [[7.768, 2.691, -4.979], [-1.554, 8.072, -4.979], [7.768, 2.691, 4.979]], "the_16_nearest_atoms_from_the_guest_by_charge_Å": {"+1": [["N", -1.74, -1.13, -0.54], ["N", 1.75, -1.12, -0.53], ["N", 0.02, 2.11, -0.6], ["N", 0.01, -0.1, 2.2], ["N", 0.01, -0.09, -2.85], ["Al", -1.61, -1.04, -2.41], ["Al", 0.01, 1.77, -2.52], ["Al", 1.63, -1.04, -2.4], ["Al", 1.65, 2.68, 0.16], ["Al", -1.63, 2.7, 0.16], ["Al", -3.16, -0.13, 0.13], ["Al", 3.18, -0.14, 0.13], ["Al", 0.01, 1.7, 2.7], ["Al", -1.56, -1.01, 2.67], ["Al", -1.58, -2.84, 0.13], ["Al", 1.58, -1.01, 2.67]], "0": [["N", -0.01, 2.07, -0.62], ["N", -1.8, -1.03, -0.62], ["N", 1.8, -1.04, -0.62], ["N", -0.01, 0.0, 2.21], ["N", -0.01, 0.0, -2.93], ["Al", 1.61, -0.93, -2.48], ["Al", -0.01, 1.87, -2.47], ["Al", -1.62, -0.93, -2.47], ["Al", 1.56, 2.76, 0.06], ["Al", -1.61, -2.73, 0.06], ["Al", 3.18, -0.02, 0.06], ["Al", 1.61, -2.74, 0.06], ["Al", -1.58, 2.77, 0.06], ["Al", -3.19, -0.02, 0.06], ["Al", 1.57, -0.91, 2.63], ["Al", -0.01, 1.82, 2.63]]}}}, "notes": {"on all the methods": ["Charges from +2 to −4 were calculated, in a supercell of 64 atoms whose images lie 9.6 Å apart. There, at one mean-value k-point, away from Γ, VASP relaxed 42 defect structures with PBEsol, and then, with r²SCAN, the best at each charge that the defect held. A relaxation stops, often at its first step in the second functional, once it is predicted to gain under 4 meV more in the first or 8 meV in the second (16 after its first step), and that gain is counted. One that runs out of steps may have up to 50 meV left. The size correction (after Kumagai and Oba) uses a static permittivity of 7.8 to 9.2 by axis. Of the structures in PBEsol, 8 began from random distortions, at charges of 0 and −1. Where PBEsol left other forms near the best there, the lowest few were relaxed in r²SCAN too. Last, two in PBEsol began from the best structure of a nearby charge. That stage found no clearly lower state that is counted.", "An electron that might trap itself beside it wasn't sought.", "Every value leaves out spin–orbit coupling, which in r²SCAN hardly changes the host's gap.", "The host was relaxed with its symmetry kept. On a coarser k-mesh that both codes took, VASP's gap with the supercell's PAW files differs from our DFT code's in HSE06 by −0.013 eV (−0.2%), and in DD-RSH-CAM by −0.056 eV (−0.9%). The conduction-band bottom is set by our DFT code's gap, so depths below it from VASP's cells would change by as much against VASP's own.", "DD-RSH-CAM's share of exact exchange comes from the electronic permittivity in r²SCAN, and wasn't made self-consistent. Fitted to the screening in the random-phase approximation on r²SCAN's bands, its inverse range is 1.43 Å⁻¹.", "The search can still miss a lower structure. In 91 settled defects of a random sample, twelve further random starting structures at each charge that they held lowered the least energy at some Fermi level by over 0.1 eV in 11, in r²SCAN's first supercell. The median of those falls was 0.4 eV (17% of the gap), and the largest 1.9 eV. Counting unstable charges too, 27 of 424 states fell by over 0.1 eV. This record's values include no such further random structures.", "To scale any error here, 0.1 eV is 1.8% of this crystal's gap in HSE06. The tests and other runs of ours that the methods' notes cite mostly used earlier builds of the programs."], "on r²SCAN": ["Aligned by the mean electrostatic potential, HSE06's valence-band top lies 0.65 eV below r²SCAN's, and its conduction-band bottom 0.04 eV above r²SCAN's, whose gap is 4.91 eV with the supercell's settings. Unless it is said below, a deep level stays put while those edges move, so its depth changes by that edge's shift.", "With r²SCAN, VASP also relaxed the states that are stable or nearly so in a larger supercell, of 156 atoms whose images lie 12.3 Å apart, and corrected them likewise. That changed their energies by −0.04 eV at +1 with the hole trapped, −0.02 eV at 0 and 0.00 eV at −1. The results include those changes, while the structures and the relaxation that follows a capture are the first cell's. Any other charge takes the change of the nearest one that was repeated without a trapped carrier. Counting from the valence-band top, the first cell alone gave (+1/0) at 0.46 eV.", "At the level (+1/0) the hole is localised on and around one N (one with 3 Al and 1 Y neighbours). Its energy is taken from the orbital that it empties, in the distorted cell with that orbital filled, since r²SCAN would spread it out, and moves with the valence-band top from r²SCAN to HSE06. No negative state was found to be stable in the gap (though the crossing (0/−1) lies only 0.31 eV inside the conduction band).", "At a charge of 0, it has 4 N at 2.16 to 2.21 Å, where Al had 4 N at 1.89 Å. At a charge of +1 the defect has the localised hole. 48% of its orbital is on one N, with 24% on one Y and 6% on another N nearby. The first N's 3 bonds to Al, of 1.85 Å, lengthen by between 0.05 and 0.08 Å, and its bond to Y, of 2.16 Å, lengthens by 0.03 Å.", "At a charge of +1 the defect can capture an electron from the conduction-band bottom, which frees 5.12 eV. The atoms then move, by 1.6 amu^½ Å in mass-weighted distance, and give 0.66 eV to phonons, so the emission peaks at 4.46 eV. Of that relaxation, 0.23 eV is the correction for the cell's size, mostly for the ions' polarisation beyond it. The motion and its forces are only those within the cell. By the forces that set off that motion, the phonons' mean energy is 73 meV, and so the Huang–Rhys factor is 9.1. That makes the band 0.52 eV wide at half its height in the cold, and 0.55 eV at 300 K. The two states' parabolas cross 7.6 eV up, which is the classical barrier to capture without light. Any error in HSE06's gap passes into these energies. Stiff modes rule the phonons' mean energy, so the Huang–Rhys factor is a lower bound. In our tests of an earlier version of this method in GaN, emission peaks were 0.15 to 0.9 eV too low, or 4 to 26% of its gap.", "With the Fermi level at the valence-band top, the formation energy is 14.50 eV at a charge of −2, 21.13 eV at −3 and 28.11 eV at −4. By these runs those charges are never stable, and in a larger cell the defect may not keep them.", "N₂ is taken as no richer than at 1000 K and 1 bar, and all else is at 0 K.", "The supercell's shape and volume were held, and the strain around this Y reaches its images, so the formation energies may be too high or too low.", "Where Y has a partly filled d shell, its levels are less sure, since r²SCAN misplaces such a shell. HSE06 often makes so wide a gap too narrow, by a few tenths of an eV or, in the widest, by over 2 eV, so levels may lie further from one edge or both than is given, and one just inside the true gap may be missed. The edges' error also passes into the formation energies of charged states, and of those with a shallow or localised carrier.", "The chemical potentials rest on energies at 0 K in r²SCAN, by our DFT code, of the elements, the host and any competing phases, each relaxed within its symmetry and searched for lower magnetic states in small cells. Those phases were picked from lists of known and predicted crystals by earlier calculations and learned potentials' estimates, so one may have been missed. Unmeasured cells that seem to be only the host with a little of the guest weren't counted.", "The formation energy depends only on the difference between the two chemical potentials, and other pairs may give the same.", "Only the nearest neighbours are listed, so longer bonds may be left out."], "on HSE06": ["Our DFT code then relaxed the perfect cell and eight of the defect's structures in HSE06, on the same lattice. The perfect cell's atoms hardly moved. The valence-band top and the gap of 5.60 eV are HSE06's by our DFT code for the crystal's own cell, whose atoms were relaxed likewise, but on a k-mesh and with its symmetry kept. That hardly changed the gap.", "At each structure's end our DFT code searched for a lower electronic state, with the net spin free. The atoms were held in that search, so it can miss a state that is lower only once they have moved. For the states that count it found none more than 0.03 eV lower.", "With r²SCAN, VASP also relaxed the states that are stable or nearly so in a larger supercell, of 156 atoms whose images lie 12.3 Å apart, and corrected them likewise. That changed their energies by −0.04 eV at +1, −0.02 eV at 0 and 0.00 eV at −1. HSE06 wasn't run in that cell, and its energies at those charges are given the same changes. Any other charge takes the change of the nearest one that was repeated without a trapped carrier. Where its own hole is spread and not trapped, that state takes the change of the one without it.", "Its levels in HSE06 aren't settled, since the study in r²SCAN, with self-interaction taken out, traps a hole on it, and the hybrid binds it less than that study does, and by under 0.6 eV if at all, starting from a structure from that study.", "Counting from the valence-band top, the study from r²SCAN's energies, in the same gap, has (+1/0) at 0.48 eV. That study's energy at a charge of +1 isn't plain r²SCAN's, whose self-interaction tends to spread a carrier. The trapped hole's energy is taken from its orbital, as calculated in the same structure without that carrier.", "These further numbers aren't settled. By HSE06's own states, at +2, +1, 0, −1, −2, −3 and −4, (+1/0) lies 0.13 eV above the valence-band top."], "on DD-RSH-CAM": ["Our DFT code then relaxed the perfect cell and nine of the defect's structures in DD-RSH-CAM, on the same lattice. The perfect cell's atoms hardly moved. The valence-band top and the gap of 6.40 eV are DD-RSH-CAM's by our DFT code for the crystal's own cell, whose atoms were relaxed likewise, but on a k-mesh and with its symmetry kept. That hardly changed the gap. DD-RSH-CAM's share of exact exchange falls from 100% at short range to 24% at long range, which is the inverse of the crystal's electronic permittivity, and is half way between at 0.3 Å.", "At each structure's end our DFT code searched for a lower electronic state, with the net spin free. The atoms were held in that search, so it can miss a state that is lower only once they have moved. For the states that count it found none more than 0.03 eV lower.", "With r²SCAN, VASP also relaxed the states that are stable or nearly so in a larger supercell, of 156 atoms whose images lie 12.3 Å apart, and corrected them likewise. That changed their energies by −0.04 eV at +1, −0.02 eV at 0 and 0.00 eV at −1. DD-RSH-CAM wasn't run in that cell, and its energies at those charges are given the same changes. Any other charge takes the change of the nearest one that was repeated without a trapped carrier. Where its own hole is spread and not trapped, that state takes the change of the one without it.", "As the Fermi level rises through the gap, the defect's charge goes from +1 to 0. (+1/0) lies 0.76 eV above the valence-band top and 5.64 eV below the conduction-band bottom. No negative state was found to be stable in the gap (though the crossing (0/−1) lies only 0.12 eV inside the conduction band).", "Counting from the valence-band top, the study from r²SCAN's energies, in HSE06's gap of 5.6 eV, has (+1/0) at 0.48 eV. That puts (+1/0) 5.12 eV below HSE06's conduction-band bottom. That study's energy at a charge of +1 isn't plain r²SCAN's, whose self-interaction tends to spread a carrier. The trapped hole's energy is taken from its orbital, as calculated in the same structure without that carrier.", "At a charge of 0, it has 4 N at 2.15 to 2.20 Å, where Al had 4 N at 1.89 Å. At a charge of +1, with one unpaired electron and 66% of the atoms' spin on one N, it has 4 N at 2.13 to 2.21 Å, where Al had 4 N at 1.89 Å.", "The defect's own relaxation in DD-RSH-CAM gained 0.03 eV at +2, 0.02 eV at +1, 0.01 eV at 0, 0.01 eV at −1, 0.02 eV at −2, 0.01 eV at −3 and 0.01 eV at −4. With self-interaction taken out, the study in r²SCAN traps a hole 0.48 eV from the valence-band top, at a charge of +1. Methods can differ by half an eV or more on such a carrier, even on one structure.", "At a charge of +1 the defect can capture an electron from the conduction-band bottom, which frees 5.64 eV. The atoms then move, by 1.7 amu^½ Å in mass-weighted distance, and give 0.84 eV to phonons, so the emission peaks at 4.80 eV. Of that relaxation, 0.22 eV is the correction for the cell's size, mostly for the ions' polarisation beyond it. The motion and its forces are only those within the cell. By the forces that set off that motion, the phonons' mean energy is 74 meV, and so the Huang–Rhys factor is 11. That makes the band 0.59 eV wide at half its height in the cold, and 0.62 eV at 300 K. The two states' parabolas cross 6.8 eV up, which is the classical barrier to capture without light. Any error in DD-RSH-CAM's gap passes into these energies. Stiff modes rule the phonons' mean energy, so the Huang–Rhys factor is a lower bound. This hybrid's light, as it's calculated here, wasn't checked against measurement.", "The search can miss holes that are trapped on separate anions, and the hybrid was given a further start for them only where its notes say so, on one choice of atoms. So a state with several holes may lie lower than any here, by some tenths of an eV or more, which would move or add levels on the valence band's side.", "Only the nearest neighbours are listed, so longer bonds may be left out."]}, "run_times": ["HSE06 single point, with a search for lower states, in our DFT code (64 atoms): 76 s on 8 vCPUs (AMD EPYC).", "HSE06 relaxation, with a search for lower states, in our DFT code, 5 runs (64 atoms): 37 to 468 s each on 8 vCPUs (AMD EPYC, Intel Xeon).", "HSE06 band edges of the host in our DFT code, 2 runs (4 atoms): 5 to 7 s each on 16 vCPUs (AMD EPYC, Intel Xeon).", "HSE06 relaxation of the host's own cell in our DFT code (4 atoms): 16 s on 8 vCPUs (Intel Xeon).", "HSE06 relaxation, with a search for lower states, in our DFT code, 4 runs (64 atoms): 14 to 16 s each on one H200.", "DD-RSH-CAM single point, with a search for lower states, in our DFT code, 2 runs (64 atoms): 48 to 127 s each on 8 vCPUs (AMD EPYC).", "DD-RSH-CAM relaxation, with a search for lower states, in our DFT code, 2 runs (64 atoms): 60 to 154 s each on 8 vCPUs (AMD EPYC).", "DD-RSH-CAM band edges of the host in our DFT code (4 atoms): 6 s on 16 vCPUs (AMD EPYC).", "DD-RSH-CAM relaxation of the host's own cell in our DFT code (4 atoms): 20 s on 8 vCPUs (Intel Xeon).", "DD-RSH-CAM relaxation, with a search for lower states, in our DFT code, 8 runs (64 atoms): 19 to 38 s each on one H200.", "r²SCAN single point, with a search for lower states, in our DFT code, 3 runs (64 atoms): 30 to 36 s each on 8 vCPUs (AMD EPYC).", "r²SCAN single point of a reference in our DFT code, 2 runs (1 to 2 atoms): 3 to 10 s each on 8 vCPUs (AMD EPYC, Intel Xeon)."]}